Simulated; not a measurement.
{"formula": "La2Pt5Al3", "space_group": "Ibam", "property": "orbital make-up of the electronic states", "method": {"name": "r²SCAN, with Löwdin's projections of the states", "program": "our DFT code", "known_error": "In our tests on 61 crystals, our DFT code and VASP agreed within 0.05 eV on a centre and 1 point on a share nine times in ten, but another choice of orbitals often changes a share by 10 to 60% of itself, and typically moves a centre by 0.1 eV, or by 0.3 for an early metal's d and 0.7 for a metal's p."}, "notes": ["Our DFT code projects the states on free atoms' orbitals, made orthogonal by Löwdin's method, and our own script averages over energy, so counts and shares are approximate.", "A shell's centre is the mean energy of the middle 80% of its filled states, over all its element's atoms, and its marks are the means around their 10% and 90% points. Its count includes its share of the bonds, so a formally empty shell has one too.", "Energies are from the Fermi level, and states are counted down to −12 eV, or −17 for La 5d and Al 3p. A shell may have gaps between its marks, so its centre is a mean and needn't be a level. Weight in a distant band can pull a mark far out, and the centre too.", "Densities of states are of both spins, and are converged to about 5%, except beside narrow peaks and in dips. Those at the Fermi level are averaged over about 0.1 eV, so beside a steep edge they take in its tail.", "The rest of the states lies in shells that aren't named, such as most elements' outer s, or in no orbital, as between the atoms. Most metals' empty p shells aren't projected on, so their neighbours' counts and shares take in part of that weight.", "The d shell of La is wide enough to take in part of the neighbours' states, so its weight in the filled states and at the Fermi level can be too high.", "The f shell of La is empty in the free atom, so its count is mixed in from other states, and its weight in the filled states and at the Fermi level depends much on the projection.", "These states are calculated without spin–orbit coupling, which would split Pt 5d."], "structure": {"cell": {"a": 9.892, "b": 13.325, "c": 5.914}, "sites": [["La", "8j", 0.2623, 0.1362, 0], ["Pt", "4a", 0, 0, 0.25], ["Pt", "8g", 0, 0.2227, 0.25], ["Pt", "8j", 0.1183, 0.3761, 0], ["Al", "4b", 0.5, 0, 0.25], ["Al", "8j", 0.1355, 0.8896, 0]], "relaxed_in": "r²SCAN", "starting_structure": "a calculated one from the Alexandria database"}, "values": {"filled_shells": {"La 5d": {"electrons_per_atom": 2.1, "centre_eV": -2.93, "lower_mark_eV": -6.4, "upper_mark_eV": -0.3}, "La 4f": {"electrons_per_atom": 0.2, "centre_eV": -2.33, "lower_mark_eV": -5.0, "upper_mark_eV": -0.3}, "Pt 5d": {"electrons_per_atom": 9.0, "centre_eV": -3.72, "lower_mark_eV": -5.4, "upper_mark_eV": -2.0}, "Al 3p": {"electrons_per_atom": 2.0, "centre_eV": -3.55, "lower_mark_eV": -6.5, "upper_mark_eV": -0.5}}, "states_at_the_fermi_level_per_eV_per_atom": 0.55, "mean_states_per_eV_per_atom_in_ranges_from_the_fermi_level": {"−1.5 to 0 eV": 0.45, "−0.3 to 0 eV": 0.5, "0 to 0.3 eV": 0.61, "0 to 1.5 eV": 0.55}, "shares_at_the_fermi_level_percent": {"La 5d": 30, "Al 3p": 27, "Pt 5d": 22, "La 4f": 3, "the rest": 18}, "states_at_the_fermi_level_per_eV_per_atom_of_its_element": {"La 5d": 0.81, "La 4f": 0.089, "Pt 5d": 0.24, "Al 3p": 0.49}}, "ground_state": {"method": "r²SCAN", "program": "our DFT code", "energy_above_hull_meV_per_atom": 60, "magnetic_order": "none"}, "notes_on_the_results": {"notes": ["Within 1.5 eV of the Fermi level the density of states, per eV and atom and averaged over about 0.1 eV, is highest (0.66) at +0.90 eV. Within 1.5 eV of the Fermi level it is lowest (0.35) at −0.85 eV."]}, "run_times": {"this_property": ["Our DFT code, r²SCAN single point with density of states (20 atoms, 7×7×7 k-mesh, 13×13×13 k-mesh for the density of states): 4.1 min on 16 vCPUs (Intel Xeon)."]}}